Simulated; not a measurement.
{"formula": "Ni2RhAl3", "space_group": "P4/mmm", "property": "orbital make-up of the electronic states", "method": {"name": "r²SCAN, with Löwdin's projections of the states", "program": "our DFT code", "known_error": "In our tests on 61 crystals, our DFT code and VASP agreed within 0.05 eV on a centre and 1 point on a share nine times in ten, but another choice of orbitals often changes a share by 10 to 60% of itself, and typically moves a centre by 0.1 eV, or by 0.3 for an early metal's d and 0.7 for a metal's p."}, "notes": ["Our DFT code projects the states on free atoms' orbitals, made orthogonal by Löwdin's method, and our own script averages over energy, so counts and shares are approximate.", "A shell's centre is the mean energy of the middle 80% of its filled states, over all its element's atoms, and its marks are the means around their 10% and 90% points. Its count includes its share of the bonds, so a formally empty shell has one too.", "Energies are from the Fermi level, and states are counted down to −12 eV, or −17 for Al 3p. A shell may have gaps between its marks, so its centre is a mean and needn't be a level. Weight in a distant band can pull a mark far out, and the centre too.", "Densities of states are of both spins, and are converged to about 5%, except beside narrow peaks and in dips. Those at the Fermi level are averaged over about 0.1 eV, so beside a steep edge they take in its tail.", "The rest of the states lies in shells that aren't named, such as most elements' outer s, or in no orbital, as between the atoms. Most metals' empty p shells aren't projected on, so their neighbours' counts and shares take in part of that weight."], "values": {"filled_shells": {"Ni 3d": {"electrons_per_atom": 9.0, "centre_eV": -2.4, "lower_mark_eV": -4.0, "upper_mark_eV": -1.1}, "Rh 4d": {"electrons_per_atom": 8.5, "centre_eV": -3.42, "lower_mark_eV": -5.8, "upper_mark_eV": -1.7}, "Al 3p": {"electrons_per_atom": 2.3, "centre_eV": -4.6, "lower_mark_eV": -8.4, "upper_mark_eV": -1.4}}, "states_at_the_fermi_level_per_eV_per_atom": 0.37, "mean_states_per_eV_per_atom_in_ranges_from_the_fermi_level": {"−1.5 to 0 eV": 0.41, "−0.3 to 0 eV": 0.43, "0 to 0.3 eV": 0.34, "0 to 1.5 eV": 0.3}, "shares_at_the_fermi_level_percent": {"Ni 3d": 45, "Al 3p": 29, "Rh 4d": 14, "the rest": 13}, "states_at_the_fermi_level_per_eV_per_atom_of_its_element": {"Ni 3d": 0.49, "Rh 4d": 0.31, "Al 3p": 0.21}}, "structure": {"cell": {"a": 2.905, "c": 8.724}, "sites": [["Ni", "2g", 0, 0, 0.3377], ["Rh", "1a", 0, 0, 0], ["Al", "1d", 0.5, 0.5, 0.5], ["Al", "2h", 0.5, 0.5, 0.1768]], "relaxed_in": "r²SCAN", "starting_structure": "a calculated one from the Alexandria database"}, "ground_state": {"method": "r²SCAN", "program": "our DFT code", "energy_above_hull_meV_per_atom": 16, "magnetic_order": "none"}, "notes_on_the_results": {"notes": ["Within 1.5 eV of the Fermi level the density of states, per eV and atom and averaged over about 0.1 eV, is highest (0.58) at the lower end of that range. Within 1.5 eV of the Fermi level it is lowest (0.22) at the upper end of that range."]}, "run_times": {"this_property": ["Our DFT code, r²SCAN single point with density of states (6 atoms, 576 k-points, 4,232-point k-mesh for the density of states): 27 s on 4 vCPUs (AMD EPYC)."]}}